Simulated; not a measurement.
{"formula": "Na2TiO2S", "space_group": "C2/c", "property": "refractive index and optical absorption", "method": {"name": "r²SCAN by independent particles, moved to HSE06's gap, without excitons, local fields, phonons or spin–orbit coupling", "program": "dft", "known_error": "In our tests on 54 crystals with direct gaps over 1.2 eV, it missed the refractive index measured below the gap by 3% on average, while Abbe numbers were about a quarter too high, and absorption near the edge was often only half the measured."}, "notes": ["The onsets share the error of HSE06's gap. In our tests on 25 oxides of early transition metals to which it gave 2 to 4 eV, HSE06 missed the measured gap, mostly an edge of absorption, by 0.4 eV on average, and was usually too wide.", "The remaining notes are on the crystal's structure and ground state.", "In a wide-gap oxide of Ti, V, Nb, Ta, Mo or W, the gap in r²SCAN is typically 0 to 15% below the measured edge of absorption, by our tests."], "values": {"refractive_index_at_long_wavelengths": 1.94, "electronic_permittivity": 3.75, "refractive_index_at_589_nm": 2.0, "refractive_index_at_589_nm_by_polarisation": {"along a": 1.89, "perpendicular to the ab plane": 2.01, "along b": 2.12}, "birefringence_at_long_wavelengths": 0.188, "birefringence_at_589_nm": 0.232, "abbe_number": 19, "onset_of_direct_absorption_at_1_per_μm_eV": 4.16, "onset_above_band_gap_eV": 0.27, "onset_of_direct_absorption_at_10_per_μm_eV": 4.33, "direct_absorption_at_589_nm_per_μm": 0, "efficiency_of_an_ideal_solar_cell_0.5_μm_thick_by_direct_absorption_percent": 0.0}, "structure": {"cell": {"a": 5.745, "b": 13.24, "c": 5.394, "beta": 92.52}, "sites": [["Na", "4e", 0, 0.0674, 0.25], ["Na", "4e", 0, 0.7526, 0.25], ["Ti", "4e", 0, 0.4563, 0.25], ["O", "8f", 0.2135, 0.4915, 0.9953], ["S", "4e", 0, 0.282, 0.25]], "relaxed_in": "r²SCAN", "starting_structure": "a calculated one, made by putting other elements into a structure from the Materials Project or the Crystallography Open Database and relaxing it with the learned potential PET-OMat"}, "ground_state": {"method": "r²SCAN", "program": "dft", "energy_above_hull_meV_per_atom": 25, "magnetic_order": "none"}, "notes_on_the_results": {"notes": ["Every transition is moved up by 0.87 eV, which makes the least direct gap 3.89 eV, as in HSE06. That is also its band gap.", "The transition across r²SCAN's least direct gap, at Γ, is weak: its Kane energy 2|p|²/m is 0.08 eV, as a mean over polarisations. The first transition at that point whose mean Kane energy is 1 eV or more lies 1.02 eV higher.", "Some polarisation reaches 1 per μm at 4.07 eV, and at 4.31 eV all of them do, a spread of 0.24 eV. The first polarisation lies along b and the last at 32° from a, 90° apart.", "Up to 11 eV, the mean ε₂, smoothed by 0.1 eV, has peaks of 4.7 at 5.2 eV, 5.1 at 6.8 eV, 4.0 at 8.3 eV and 4.1 at 9.1 eV."]}, "run_times": {"this_property": ["HSE06 single point with band energies (12 atoms, 32 k-points, bands at 2 k-points): 7 s on 16 vCPUs (AMD EPYC).", "r²SCAN single point with independent-particle optics (12 atoms, 90 k-points, 100 bands, k·p interpolation between the k-points): 57 s on 4 vCPUs (Intel Xeon).", "r²SCAN single point with independent-particle optics (12 atoms, 90 k-points, 1 k-point for the optics, 31 empty bands): 20 s on 4 vCPUs (Intel Xeon).", "Together these used 7.0 vCPU-minutes."]}}